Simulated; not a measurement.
{"formula": "MnZr2S4", "space_group": "C2/m", "property": "band gap", "method": {"name": "HSE06, without phonons or spin–orbit coupling", "program": "dft", "known_error": "In our tests HSE06 left no gap in two magnets that are measured to have one of about 1 eV or more."}, "notes": ["The calculation keeps the crystal's symmetry, so it could miss a gap that needs orbitals or charges to order, or atoms to pair.", "The remaining notes are on the crystal's structure and ground state.", "Without a U, r²SCAN can turn an insulating sulfide or selenide with moments into a metal, as r²SCAN did GaV₄S₈ in our tests, though most such metals had no gap in HSE06 either.", "r²SCAN can give a metal moments that are too large, or that the real one lacks, and can choose the wrong order."], "caution": "The crystal's structure or ground state is in some doubt; see the notes after the results.", "values": {"band_gap_eV": 0.0}, "structure": {"cell": {"a": 13.669, "b": 3.607, "c": 6.259, "beta": 116.86}, "sites": [["Mn", "2a", 0, 0, 0], ["Zr", "4i", 0.2557, 0, 0.2466], ["S", "4i", 0.1202, 0, 0.7943], ["S", "4i", 0.375, 0, 0.7121]], "relaxed_in": "r²SCAN", "starting_structure": "a calculated one from the Alexandria database"}, "ground_state": {"method": "r²SCAN", "program": "dft", "energy_above_hull_meV_per_atom": 30, "band_gap_eV": 0.0, "magnetic_order": "antiferromagnetic"}, "notes_on_the_results": {"notes": ["The remaining notes are on the crystal's structure and ground state.", "Learned potentials relaxed some other structures of this formula and put them higher, and DFT didn't calculate them, so one may still be lower."]}, "run_times": {"this_property": ["HSE06 single point with band energies, 2 runs (14 atoms, 54 k-points, bands at 12 k-points, spin-polarised): 10 to 12 min each on 16 vCPUs (AMD EPYC).", "PBEsol+U single point, 2 runs (14 atoms, 15 k-points, spin-polarised): 9 to 12 s each on 4 vCPUs (AMD EPYC).", "PBEsol+U search for the lowest filling of the orbitals (14 atoms, 15 k-points, spin-polarised, light settings): 14 s on 4 vCPUs (AMD EPYC).", "Together these used 5.8 vCPU-hours."]}}